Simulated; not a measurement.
{"formula": "SrMgZnF6", "space_group": "P-31c", "property": "phonon spectrum", "method": {"name": "harmonic phonons by finite displacements in r²SCAN", "program": "The DFT code for the forces and phonopy 4.13 for the interpolation, with our own scripts for the force constants and sums", "known_error": "In our tests of r²SCAN on insulators without moments, the highest optical frequency at Γ, without any longitudinal shift, was typically 1.3% from the measured one (91 crystals) and the entropy at 298 K 1.2% (62), with nine in ten within about 6 and 4%, but one soft polar mode was 30% too low."}, "notes": ["The force constants are from frozen waves at 4 distinct wavevectors, on a superlattice that is at least 10 Å across.", "The LO–TO splitting is from Born charges and ε∞ found by perturbation theory with r²SCAN.", "The optical frequencies at Γ are without the shift of the longitudinal modes.", "The sums over the modes are given whether or not the crystal survives to each temperature, and leave out anharmonicity and thermal expansion.", "An instability between the calculated wavevectors could be missed, as could a weak one to a uniform strain.", "The Debye temperature is that of a Debye spectrum with the same mean frequency, and can lie far from the usual one, which rests on the sound waves.", "The dispersion's lines are in the reciprocal axes of the conventional cell, and run from Γ up to the wave that doubles the primitive cell. A point with * is interpolated, which is least sure for the lowest branches, and can make a real mode imaginary. At ζ = 0 the longitudinal modes have their shift for that direction.", "The remaining notes are on the crystal's structure and ground state.", "The gap of a halide in r²SCAN is typically 25 to 35% too narrow, by our tests."], "values": {"has_imaginary_modes": false, "highest_frequency_cm-1": 529, "optical_frequencies_at_gamma_cm-1": [84, 84, 98, 100, 106, 106, 121, 121, 136, 136, 136, 136, 154, 156, 167, 195, 195, 196, 203, 203, 216, 242, 257, 270, 270, 274, 274, 285, 285, 289, 289, 324, 324, 325, 325, 357, 373, 376, 376, 379, 379, 403, 408, 429, 448, 448, 452, 453, 453, 461, 524], "highest_longitudinal_frequency_at_gamma_cm-1": 529, "frequencies_at_zone_boundary_cm-1": {"M": [28, 53, 63, 74, 93, 95, 102, 109, 114, 120, 122, 136, 144, 144, 146, 157, 164, 165, 170, 198, 201, 209, 212, 215, 233, 248, 253, 264, 277, 278, 279, 287, 299, 309, 331, 332, 346, 347, 349, 353, 385, 389, 391, 395, 429, 429, 431, 431, 441, 450, 455, 466, 487, 510], "A": [50, 50, 50, 50, 70, 70, 125, 125, 125, 125, 129, 129, 129, 129, 150, 150, 155, 155, 199, 199, 199, 199, 207, 207, 258, 258, 271, 271, 271, 271, 287, 287, 287, 287, 324, 324, 324, 324, 375, 375, 378, 378, 378, 378, 406, 406, 451, 451, 451, 451, 456, 456, 527, 527], "L": [55, 55, 70, 70, 83, 83, 104, 104, 116, 116, 130, 130, 145, 145, 155, 155, 165, 165, 175, 175, 209, 209, 212, 212, 244, 244, 258, 258, 279, 279, 282, 282, 306, 306, 334, 334, 343, 343, 348, 348, 381, 381, 402, 402, 425, 425, 431, 431, 447, 447, 459, 459, 500, 500]}, "dispersion_cm-1": {"(ζ, 0, 0)": {"ζ = 0": [0, 0, 0, 84, 84, 98, 100, 106, 106, 121, 121, 136, 136, 136, 154, 156, 158, 167, 195, 196, 203, 203, 207, 216, 242, 257, 270, 272, 274, 274, 285, 289, 289, 299, 324, 325, 325, 325, 357, 373, 376, 379, 379, 403, 408, 423, 429, 448, 452, 453, 453, 461, 524, 528], "ζ = 1/4*": [33, 60, 63, 79, 88, 94, 100, 103, 108, 111, 125, 129, 132, 145, 145, 154, 159, 160, 183, 197, 202, 208, 219, 224, 244, 247, 265, 271, 276, 280, 280, 285, 296, 304, 318, 322, 330, 338, 356, 368, 379, 382, 385, 406, 422, 423, 425, 444, 451, 452, 454, 475, 490, 521], "ζ = 1/2": [28, 53, 63, 74, 93, 95, 102, 109, 114, 120, 122, 136, 144, 144, 146, 157, 164, 165, 170, 198, 201, 209, 212, 215, 233, 248, 253, 264, 277, 278, 279, 287, 299, 309, 331, 332, 346, 347, 349, 353, 385, 389, 391, 395, 429, 429, 431, 431, 441, 450, 455, 466, 487, 510]}, "(ζ, ζ, 0)": {"ζ = 0": [0, 0, 0, 84, 84, 98, 100, 106, 106, 121, 121, 136, 136, 136, 154, 156, 158, 167, 195, 196, 203, 203, 207, 216, 242, 257, 270, 272, 274, 274, 285, 289, 289, 299, 324, 325, 325, 325, 357, 373, 376, 379, 379, 403, 408, 423, 429, 448, 452, 453, 453, 461, 524, 528], "ζ = 1/3*": [67, 67, 78, 78, 92, 92, 94, 94, 106, 108, 119, 122, 123, 143, 155, 155, 177, 177, 185, 185, 204, 204, 223, 225, 242, 242, 252, 257, 258, 258, 287, 297, 315, 315, 329, 329, 339, 345, 345, 358, 383, 388, 388, 411, 418, 418, 434, 434, 441, 441, 469, 481, 481, 496], "ζ = 1/2": [28, 53, 63, 74, 93, 95, 102, 109, 114, 120, 122, 136, 144, 144, 146, 157, 164, 165, 170, 198, 201, 209, 212, 215, 233, 248, 253, 264, 277, 278, 279, 287, 299, 309, 331, 332, 346, 347, 349, 353, 385, 389, 391, 395, 429, 429, 431, 431, 441, 450, 455, 466, 487, 510]}, "(0, 0, ζ)": {"ζ = 0": [0, 0, 0, 84, 84, 100, 106, 106, 121, 121, 136, 136, 136, 136, 137, 154, 157, 167, 195, 195, 196, 203, 203, 216, 242, 269, 270, 270, 274, 274, 285, 285, 289, 289, 324, 324, 325, 325, 373, 376, 376, 376, 379, 379, 403, 408, 448, 448, 452, 453, 453, 461, 524, 529], "ζ = 1/4*": [26, 26, 38, 72, 72, 93, 115, 115, 123, 123, 132, 132, 135, 135, 141, 154, 156, 161, 196, 196, 199, 202, 202, 213, 248, 266, 270, 270, 273, 273, 286, 286, 289, 289, 324, 324, 325, 325, 374, 376, 377, 377, 379, 379, 404, 407, 449, 449, 453, 453, 454, 459, 525, 529], "ζ = 1/2": [50, 50, 50, 50, 70, 70, 125, 125, 125, 125, 129, 129, 129, 129, 150, 150, 155, 155, 199, 199, 199, 199, 207, 207, 258, 258, 271, 271, 271, 271, 287, 287, 287, 287, 324, 324, 324, 324, 375, 375, 378, 378, 378, 378, 406, 406, 451, 451, 451, 451, 456, 456, 527, 527]}}, "density_of_states": {"bin_width_cm-1": 40, "percent_of_modes": [1, 7, 11, 12, 7, 8, 11, 8, 9, 8, 7, 9, 3, 0]}, "mean_frequency_cm-1": 261, "mean_frequency_by_element_cm-1": {"Sr": 136, "Mg": 355, "Zn": 195, "F": 278}, "debye_temperature_of_the_mean_frequency_K": 501, "widest_gap_cm-1": 0, "zero_point_energy_meV_per_atom": 48.6, "vibrational_free_energy_meV_per_atom": {"50 K": 48, "100 K": 46, "200 K": 33, "298 K": 12, "600 K": -95, "1000 K": -293}, "vibrational_entropy_J_per_K_mol_atoms": {"50 K": 2.1, "100 K": 7.1, "200 K": 17.2, "298 K": 25.1, "600 K": 41.2, "1000 K": 53.6}, "isochoric_heat_capacity_J_per_K_mol_atoms": {"50 K": 4.3, "100 K": 10.6, "200 K": 18.3, "298 K": 21.4, "600 K": 24.0, "1000 K": 24.6}, "isochoric_specific_heat_at_298_K_J_per_g_K": 0.661, "mean_on_site_force_constant_N_per_m": {"Sr": 122, "Mg": 206, "Zn": 191, "F": 103}, "rms_displacement_along_one_axis_at_298_K_Å": {"Sr": 0.098, "Mg": 0.096, "Zn": 0.096, "F": 0.124}, "rms_displacement_along_one_axis_at_0_K_Å": {"Sr": 0.043, "Mg": 0.052, "Zn": 0.044, "F": 0.066}, "rms_displacement_by_axis_at_298_K_Å": {"Sr": {"c": 0.083, "perpendicular to c": 0.104}, "Mg": {"c": 0.106, "perpendicular to c": 0.09}, "Zn": {"c": 0.109, "perpendicular to c": 0.089}, "F": {"c": 0.13, "perpendicular to c": 0.12}}}, "structure": {"cell": {"a": 5.268, "c": 10.397}, "sites": [["Sr", "2b", 0, 0, 0], ["Mg", "2c", "1/3", "2/3", 0.25], ["Zn", "2d", "2/3", "1/3", 0.25], ["F", "12i", 0.0065, 0.3696, 0.1439]], "relaxed_in": "r²SCAN", "starting_structure": "a calculated one from the Alexandria database"}, "ground_state": {"method": "r²SCAN", "program": "dft", "energy_above_hull_meV_per_atom": 17, "magnetic_order": "none"}, "notes_on_the_results": {"notes": ["The zone's boundary is listed only where a wave doubles the cell. The softest mode there has 46% of its kinetic energy on Sr, 33% on F and 16% on Zn, and moves the atoms mostly perpendicular to c. Sr moves furthest.", "The spectrum has no gap wider than 6 cm⁻¹."]}, "run_times": {"this_property": ["r²SCAN single point (18 atoms, 96 k-points): 15 s on 4 vCPUs (AMD EPYC).", "r²SCAN single point, 47 runs: from 8 s (18 atoms, 96 k-points) to 38 s (36 atoms, 48 k-points) on 16 vCPUs, summing to 15 min.", "r²SCAN DFPT permittivity and Born charges with their ground state (18 atoms, 48 k-points, further k-points of its own for the field's response): 14 s on 16 vCPUs (AMD EPYC).", "phonopy, phonon spectrum and thermal properties from given force constants (18 atoms): 5 s on 4 vCPUs (AMD EPYC).", "phonopy, phonon density of states from given force constants (18 atoms): 6 s on 4 vCPUs (Intel Xeon).", "phonopy, phonon dispersion from given force constants (18 atoms): 2 s on 4 vCPUs (Intel Xeon).", "Together these used 4.1 vCPU-hours."]}}